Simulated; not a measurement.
{"material": "Ba7Al13", "space_group": "P-3m1 (164)", "method": "Plane-wave PAW DFT in our DFT code, on a perfect, fully ordered crystal, which may really be disordered, or stable only at another pressure or temperature. The main method, r²SCAN, relaxed it at 0 K within its space group, and searched its primitive cell for a lower electronic or magnetic state. Its Fermi surface is in r²SCAN, PBEsol, LAK (the meta-GGA of Lebeda, Aschebrock and Kümmel), HSE06 and r²SCAN with spin–orbit coupling, all from that structure and any moments, with no further search. Spin–orbit coupling is left out unless it's named. The interpolated bands were cut into sheets at a row of energies, for a thermal mean at 295 K, and Chambers's formula was summed over the electrons' semiclassical orbits on them, without magnetic breakdown. Except in any section on phonons, the scattering isn't calculated. Every state is assumed to have either the same mean free path λ or the same relaxation time, whose size then cancels from the weak-field Hall coefficient. In PBEsol and r²SCAN with spin–orbit coupling the sheets are the program's coarser ones, since the run with the usual ones failed. The Hall tensors for assumed scattering in PBEsol and r²SCAN with spin–orbit coupling, at 295 K, and any bands' parts of them, come instead from further runs, in which our own code summed the weak-field limit of Chambers's formula over the sheets' triangles, with no orbits. Those sheets were cut at the usual accuracy.", "definitions": "The Hall tensor R is that of E = (R B) × J, and is negative for electrons. Its mean is a third of its trace. The Hall density is 1/|eR|, from that mean, and counts the carriers only for a single round pocket. ρλ is the resistivity times an equal path, and its mean is that of the mean conductivity. The Hall mobility is the size of the mean R over the mean resistivity, so in an anisotropic metal it mixes directions. It's left out where the anisotropy is extreme, or puts it above the mobility for every choice of axes. The ballistic conductance is per area of the named plane. x lies along a, y in the plane of a and b, and z at right angles to both.", "tests": "Our tests, as shares of a Hall tensor's largest component (or of 0.5e-10 m³/C, if that is more), for assumed scattering: in the main method, finer meshes and sheets moved about 4,000 metals' tensors at 0 K by a median 0.3%, about one in 100 by over 10%, and the worst by 56%. Our own sum over the triangles stands in for the orbits where the usual sheets failed, where ρλ differs over tenfold between directions, or where the tensors at 0 and 295 K lie very far apart. In PBEsol, VASP with BoltzTraP2 repeated 131 cells of up to 8 atoms within a median 2.5% for equal paths and 5% for equal times, though a tenth were over about 20% off, and the worst 73%. The finer settings moved the mean transverse magnetoresistance at 100 T nm by a median 0.3% of itself and up to 20%, where it's over 0.001%. HSE06's k-mesh is twice as coarse as the others', and neither it nor the phonons' meshes were tested.", "lab_check": "Our Hall coefficients missed their lab check, which was fixed beforehand for equal paths. In 15 nonmagnetic compounds at room temperature, two of them silicides and none an aluminide, the main method's differed from the measured ones by a median 59%, with one sign wrong, and 5 of 14 elements' signs were wrong too. For equal times the compounds' differed by 57%, with no sign wrong. With the phonons' own scattering they differed by 39%, with no sign wrong, in the 14 that gave a value. Most of the measurements are of films or were read off figures, and three doubtful ones were left out. Other studies of three of our worst misses, which we looked for only afterwards, differ from those used by up to tenfold and lie nearer to ours, so these figures may overstate our errors up to twofold.", "series": ["The Al–Ba system: Hall coefficients"], "doubts": ["Some of these results are doubtful; see the notes after them."], "with_the_phonons'_scattering": "Its phonons weren't calculated, so its stability is unchecked too.", "Hall_coefficient_at_295_K_for_assumed_scattering_1e-10_m3_C": {"r²SCAN": {"equal_mean_free_paths": {"field along a": 8.56, "field along c": 1.7, "mean": 6.28}, "equal_relaxation_times": {"field along a": 6.77, "field along c": -2.31, "mean": 3.74}}, "PBEsol": {"equal_mean_free_paths": {"field along a": 13.7, "field along c": 0.494, "mean": 9.31}, "equal_relaxation_times": {"field along a": 8.78, "field along c": -2.03, "mean": 5.18}}, "LAK": {"equal_mean_free_paths": {"field along a": 4.37, "field along c": 2.83, "mean": 3.85}, "equal_relaxation_times": {"field along a": 6.29, "field along c": -2.69, "mean": 3.3}}, "HSE06": {"equal_mean_free_paths": {"field along a": 6.64, "field along c": 2.49, "mean": 5.25}, "equal_relaxation_times": {"field along a": 6.63, "field along c": -2.31, "mean": 3.65}}, "r²SCAN with spin–orbit coupling": {"equal_mean_free_paths": {"field along a": 8.09, "field along c": 1.46, "mean": 5.88}, "equal_relaxation_times": {"field along a": 7.39, "field along c": -2.29, "mean": 4.17}}}, "its_mean_for_equal_paths": {"sign": "All 5 methods with a value have it positive, though they share that assumption.", "range_across_methods_1e-10_m3_C": 5.46, "as_percent_of_their_mean_size": 89.0}, "from_that_mean": {"r²SCAN": {"sign": "as of holes", "Hall_density_1e22_per_cm3": 0.994, "Hall_density_per_atom": 0.271, "Hall_mobility_for_each_nm_of_path_cm2_V_s": 1.94}, "PBEsol": {"sign": "as of holes", "Hall_density_1e22_per_cm3": 0.671, "Hall_density_per_atom": 0.183, "Hall_mobility_for_each_nm_of_path_cm2_V_s": 3.1}, "LAK": {"sign": "as of holes", "Hall_density_1e22_per_cm3": 1.62, "Hall_density_per_atom": 0.442, "Hall_mobility_for_each_nm_of_path_cm2_V_s": 1.12}, "HSE06": {"sign": "as of holes", "Hall_density_1e22_per_cm3": 1.19, "Hall_density_per_atom": 0.324, "Hall_mobility_for_each_nm_of_path_cm2_V_s": 1.52}, "r²SCAN with spin–orbit coupling": {"sign": "as of holes", "Hall_density_1e22_per_cm3": 1.06, "Hall_density_per_atom": 0.29, "Hall_mobility_for_each_nm_of_path_cm2_V_s": 1.8}}, "by_band_in_r²SCAN_for_equal_paths": {"about": "The bands near the Fermi level, upwards in energy, but for those with next to no part. Two that a screw axis sticks together on a face of the zone count as one.", "bands": [{"percent_of_the_conductivity": 0.2, "part_of_the_mean_Hall_coefficient_1e-10_m3_C": 0.286}, {"percent_of_the_conductivity": 17.1, "part_of_the_mean_Hall_coefficient_1e-10_m3_C": 8.6}, {"percent_of_the_conductivity": 26.9, "part_of_the_mean_Hall_coefficient_1e-10_m3_C": 2.79}, {"percent_of_the_conductivity": 25.9, "part_of_the_mean_Hall_coefficient_1e-10_m3_C": -3.15}, {"percent_of_the_conductivity": 18.1, "part_of_the_mean_Hall_coefficient_1e-10_m3_C": 1.97}, {"percent_of_the_conductivity": 7.5, "part_of_the_mean_Hall_coefficient_1e-10_m3_C": -1.44}, {"percent_of_the_conductivity": 4.2, "part_of_the_mean_Hall_coefficient_1e-10_m3_C": -2.8}]}, "magnetoresistance": {"about": "The rise of the resistivity in a field, in % and to no finer than 0.001, for equal paths. It depends only on the field times the path. A mean is over fields and currents along x, y and z. These values have no lab check.", "transverse_mean": {"r²SCAN": {"100 T nm": 2.1, "1000 T nm": 81.0}, "PBEsol": {"100 T nm": 2.9, "1000 T nm": 88.0}, "LAK": {"100 T nm": 1.8, "1000 T nm": 79.0}, "HSE06": {"100 T nm": 1.8, "1000 T nm": 81.0}, "r²SCAN with spin–orbit coupling": {"100 T nm": 2.1, "1000 T nm": 80.0}}, "longitudinal_mean": {"r²SCAN": {"100 T nm": 0.59, "1000 T nm": 7.8}, "PBEsol": {"100 T nm": 0.94, "1000 T nm": 11.0}, "LAK": {"100 T nm": 0.47, "1000 T nm": 6.6}, "HSE06": {"100 T nm": 0.47, "1000 T nm": 6.6}, "r²SCAN with spin–orbit coupling": {"100 T nm": 0.55, "1000 T nm": 7.8}}, "in_r²SCAN_at_100_T_nm": {"field along x": {"current along x": 0.32, "current along y": 0.78, "current along z": 4.2}, "field along y": {"current along x": 0.79, "current along y": 0.31, "current along z": 4.2}, "field along z": {"current along x": 1.4, "current along y": 1.4, "current along z": 1.1}}}, "Fermi_surface": {"r²SCAN": {"rho_lambda_1e-16_ohm_m2": {"along a": 25.0, "along c": 80.0, "mean": 32.4}, "mean_speed_1e5_m_s": 5.8, "ballistic_conductance_1e15_S_m2": {"(0001)": 0.109, "(10-10)": 0.269, "(11-20)": 0.265, "(10-11)": 0.263}}, "PBEsol": {"rho_lambda_1e-16_ohm_m2": {"along a": 23.6, "along c": 65.8, "mean": 30.0}, "mean_speed_1e5_m_s": 5.23, "ballistic_conductance_1e15_S_m2": {"(0001)": 0.131, "(10-10)": 0.286, "(11-20)": 0.282, "(10-11)": 0.281}}, "LAK": {"rho_lambda_1e-16_ohm_m2": {"along a": 26.3, "along c": 91.2, "mean": 34.5}, "mean_speed_1e5_m_s": 6.06, "ballistic_conductance_1e15_S_m2": {"(0001)": 0.097, "(10-10)": 0.254, "(11-20)": 0.251, "(10-11)": 0.248}}, "HSE06": {"rho_lambda_1e-16_ohm_m2": {"along a": 26.5, "along c": 87.2, "mean": 34.5}, "mean_speed_1e5_m_s": 6.64, "ballistic_conductance_1e15_S_m2": {"(0001)": 0.1, "(10-10)": 0.253, "(11-20)": 0.249, "(10-11)": 0.247}}, "r²SCAN with spin–orbit coupling": {"rho_lambda_1e-16_ohm_m2": {"along a": 25.1, "along c": 81.5, "mean": 32.6}, "mean_speed_1e5_m_s": 5.78, "ballistic_conductance_1e15_S_m2": {"(0001)": 0.108, "(10-10)": 0.267, "(11-20)": 0.263, "(10-11)": 0.262}}}, "at_0_K": {"Hall_coefficient_1e-10_m3_C": {"r²SCAN": {"equal_mean_free_paths": {"field along a": 1.52, "field along c": 0.965, "mean": 1.34}, "equal_relaxation_times": {"field along a": 5.75, "field along c": -2.5, "mean": 3.0}}}, "largest_change_of_a_component_with_finer_meshes_and_sheets_in_r²SCAN": {"equal_mean_free_paths": {"1e-10_m3_C": 0.007, "percent_of_the_largest_component": 0.5}, "equal_relaxation_times": {"1e-10_m3_C": 0.022, "percent_of_the_largest_component": 0.4}}}, "copper_calculated_likewise": {"Hall_coefficient_at_295_K_1e-10_m3_C": {"with_the_phonons'_scattering": {"r²SCAN": -0.399, "PBEsol": -0.389, "RPBE": -0.477}, "equal_mean_free_paths": {"r²SCAN": -0.357, "PBEsol": -0.358, "LAK": -0.35, "HSE06": -0.375}, "equal_relaxation_times": {"r²SCAN": -0.452, "PBEsol": -0.453, "LAK": -0.444, "HSE06": -0.472}}, "transverse_magnetoresistance_at_100_T_nm_percent": {"r²SCAN": 0.027, "PBEsol": 0.027, "LAK": 0.027, "HSE06": 0.028}}, "structure_in_r²SCAN": {"conventional_cell": {"lengths_A": [6.042, 6.042, 17.2568], "angles_deg": [90.0, 90.0, 120.0]}, "primitive_vectors_A": [[6.042, 0.0, 0.0], [-3.021, 5.2325, 0.0], [0.0, 0.0, 17.2568]], "fractional_sites": [["Ba", 0.0, 0.0, 0.0], ["Ba", 0.0, 0.0, 0.3932], ["Ba", 0.0, 0.0, 0.6068], ["Ba", 0.3333, 0.6667, 0.1083], ["Ba", 0.6667, 0.3333, 0.8917], ["Ba", 0.3333, 0.6667, 0.3222], ["Ba", 0.6667, 0.3333, 0.6778], ["Al", 0.3333, 0.6667, 0.6524], ["Al", 0.6667, 0.3333, 0.3476], ["Al", 0.3333, 0.6667, 0.9008], ["Al", 0.6667, 0.3333, 0.0992], ["Al", 0.5, 0.0, 0.5], ["Al", 0.0, 0.5, 0.5], ["Al", 0.5, 0.5, 0.5], ["Al", 0.1615, 0.8385, 0.7838], ["Al", 0.1615, 0.323, 0.7838], ["Al", 0.677, 0.8385, 0.7838], ["Al", 0.8385, 0.1615, 0.2162], ["Al", 0.323, 0.1615, 0.2162], ["Al", 0.8385, 0.677, 0.2162]]}, "notes_on_the_results": {"doubts": ["For a field along at least one axis, the Hall coefficient's sign depends on the scattering.", "In r²SCAN its ρλ differs 3.2-fold between directions, so a polycrystal's Hall coefficient can lie far from this mean."]}, "run_times": ["r²SCAN relaxation of the crystal, with a search for lower electronic states, in our DFT code (20 atoms): 291 s on 32 vCPUs (AMD EPYC 9755).", "r²SCAN Fermi sheets at 295 K, with their orbits in a magnetic field, in our DFT code (20 atoms): 399 s on 16 vCPUs (Intel Xeon).", "r²SCAN Fermi sheets at 0 K, with their orbits in a magnetic field, in our DFT code, 2 runs (20 atoms): 41 to 51 s each on 16 vCPUs (AMD EPYC, AMD EPYC 9755).", "PBEsol Fermi sheets at 295 K, with their orbits in a magnetic field, in our DFT code, in which at least one calculation stopped for want of memory: 229 s on 16 vCPUs (Intel Xeon).", "PBEsol Fermi sheets at 295 K, with their orbits in a magnetic field, in our DFT code (20 atoms): 58 s on 16 vCPUs (Intel Xeon).", "LAK Fermi sheets at 295 K, with their orbits in a magnetic field, in our DFT code (20 atoms): 301 s on 16 vCPUs (Intel Xeon).", "HSE06 Fermi sheets at 295 K, with their orbits in a magnetic field, in our DFT code (20 atoms): 151 s on 16 vCPUs (AMD EPYC).", "r²SCAN with spin–orbit coupling Fermi sheets at 295 K, with their orbits in a magnetic field, in our DFT code, in which at least one calculation stopped for want of memory: 155 s on 16 vCPUs (AMD EPYC).", "r²SCAN with spin–orbit coupling Fermi sheets at 295 K, with their orbits in a magnetic field, in our DFT code (20 atoms): 80 s on 16 vCPUs (AMD EPYC).", "PBEsol Fermi sheets at 295 K, for the sum over their triangles, in our DFT code (20 atoms): 184 s on 16 vCPUs (AMD EPYC).", "r²SCAN with spin–orbit coupling Fermi sheets at 295 K, for the sum over their triangles, in our DFT code (20 atoms): 675 s on 16 vCPUs (AMD EPYC)."]}